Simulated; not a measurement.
{"step": "CH3NH2* → CH2NH2* + H*", "face": "tetragonal MoSi₂(110)", "about": "Part of a network of reactions for the thermal atomic layer deposition of MoSi2 on itself. The slab was cut from the crystal at rev-vdW-DF2's lattice (a = 3.215, c = 7.867 Å), and is 6.8 Å thick, with its lowest 50% of atoms held and Mo and Si outermost. In rev-vdW-DF2 its surface energy is 8% above that of the lowest face that was tried, (112), at chemical potentials midway between those of the film's equilibria with its two neighbouring solids. In rev-vdW-DF2's tests of this slab with Cl, CO and an adatom, a finer k-mesh than the energies' moved an energy of adsorption by up to 0.005 eV (0.2%), a wider cell (where the site was the same) by 0.007 eV (0.3%), and more held layers by 0.04 eV (2.1%), where the percentages are of those energies' mean size. The film is taken to be this form of the crystal, though it may grow in another, or be amorphous.", "method": "Plane-wave PAW DFT in our DFT code. rev-vdW-DF2 made the structures and vibrations, from starts that learned potentials proposed, and r²SCAN+rVV10, optB88-vdW and RPBE are single points on those structures. optB88-vdW is close kin to rev-vdW-DF2, so their agreement shows little, and RPBE has no dispersion, so it binds large fragments too weakly. A star marks what is adsorbed. Each fragment is alone in its cell on a clean face, where a film that grows is crowded and rough. Energies are electronic, with no zero-point energy unless they say so. The slab is Mo28Si56, with its lowest 42 atoms held, in a cell of 1.25 nm² by 25 Å, with a dipole correction. Its k-mesh is 2×2 shifted for structures and 3×3 for energies, which are extrapolated from a Gaussian smearing of 0.2 eV. Each energy had a search for lower electronic states. rev-vdW-DF2's also tested for a magnet, and the other methods have spin only where it found one. Wavenumbers are with the slab held still, so by the reduced mass the stretch of a bond to one of its atoms is too low, by up to about half where that atom is much the lighter. Reactants and products are each at their lowest found, and apart, from runs that aren't among those timed here. Free molecules and solids were relaxed in rev-vdW-DF2 too, in cells and meshes of their own, and each method has one cutoff for them and the slab. Atoms count as bonded within 1.22 times the sum of their covalent radii plus 0.1 Å, and hollows of different stacking aren't told apart.", "search": "The learned potential PET-MAD began 18 scans and 40 guesses with the bonds half made, and refined the lowest, which it also tried at 24 other places. Another learned potential climbed from 32 copies of the lowest tops. DFT tried 3 of the lowest paths, and a lower one may exist. Moves between sites and conformers are taken to be faster than the step. One calculator jumped between all these structures, which is the likely cause of any warning on its trajectory's energy.", "known_errors": ["Against 15 barriers of small molecules on Ru, Rh, Ir and NiAl, derived from measurements (three are those of functionals that match molecular beams, one of them RPBE), the mean absolute error was 0.41 eV (46% of the mean size) in rev-vdW-DF2, 0.50 (55%) in r²SCAN+rVV10, 0.35 (39%) in optB88-vdW and 0.16 (18%) in RPBE. On average rev-vdW-DF2 put the 7 from the gas 0.56 eV (77%) too low, the 5 splittings on the surface 0.29 eV (31%) too low and the 3 recombinations 0.28 eV (22%) too high. In rev-vdW-DF2, 29 differences between them of over 0.2 eV (0.87 on average) were 58% off, and 86% had the right sign. So rev-vdW-DF2 missed our pass mark (0.2 eV and 25%, with differences under 50% off and 85% right in sign). RPBE met it. Trends between faces are barely tested. No measured case had a halogen, a precursor or a large ligand, or was on Mo or a silicide.", "A random 162 steps were searched again on PET-MAD alone, about three times as hard and from another seed. In rev-vdW-DF2 its top was over 0.1 eV lower (about 14% of a typical barrier) in 24, and that much higher in 11. Only 10 of the lower ones were converged saddles that lead to the products, and those were at most 0.5 eV lower.", "As a test of the program alone, VASP made r²SCAN+rVV10 single points on the same structures for 1099 steps of smaller fragments without spin. Its barriers differed from our DFT code's by a mean 0.004 eV (0.6% of their mean size), and by at most 0.03."], "outcome": "The top is a saddle that was converged on DFT's forces, with a negative curvature along its mode. DFT relaxations from its two sides gave the structures before and after it. Those could stop at 0.05 eV/Å, so either may be a shelf and no true minimum.", "top_above_the_reactants_eV": {"rev-vdW-DF2": 1.44, "r²SCAN+rVV10": 1.53, "optB88-vdW": 1.54, "RPBE": 1.63, "range": "0.19 eV, 12% of their mean size (0.10 eV without RPBE)"}, "top_above_the_free_molecule_eV": {"rev-vdW-DF2": 0.07, "r²SCAN+rVV10": 0.11, "optB88-vdW": 0.17, "RPBE": 0.93, "range": "0.86 eV, 269% of their mean size (0.10 eV without RPBE)", "signs": "agree"}, "reaction_energy_eV": {"rev-vdW-DF2": 0.5, "r²SCAN+rVV10": 0.61, "optB88-vdW": 0.48, "RPBE": 0.68, "range": "0.20 eV, 35% of their mean size (0.13 eV without RPBE)", "signs": "agree"}, "rates": {"about": "By transition-state theory, at kT/h over the highest in free energy of the top and the two sides, with no tunnelling, diffusion or count of equivalent paths. Where two fragments meet, a constant is per site, and is to be multiplied by both coverages. The adsorbate's atoms vibrate harmonically on a rigid slab, with imaginary modes and those under 50 cm⁻¹ raised to that, which understates the entropy of what is loosely bound.", "°C": [200, 300, 400], "forward": {"rev-vdW-DF2_zero_point_change_to_the_top_eV": -0.17, "rev-vdW-DF2_prefactor_over_the_top_at_300_°C_per_s": "7.3e+11", "log10_rate_constant_per_s": {"rev-vdW-DF2": [-1.8, 0.6, 2.3], "r²SCAN+rVV10": [-2.7, -0.2, 1.6], "optB88-vdW": [-2.8, -0.2, 1.6], "RPBE": [-3.7, -1.0, 1.0], "range": [1.9, 1.6, 1.3], "range_without_RPBE": [1.0, 0.8, 0.7]}}, "backward": {"rev-vdW-DF2_zero_point_change_to_the_top_eV": 0.01, "rev-vdW-DF2_prefactor_over_the_top_at_300_°C_per_s": "2.5e+12", "log10_rate_constant_per_s": {"rev-vdW-DF2": [2.3, 4.0, 5.3], "r²SCAN+rVV10": [2.4, 4.2, 5.4], "optB88-vdW": [1.0, 3.0, 4.4], "RPBE": [2.2, 4.0, 5.2], "range": [1.4, 1.2, 1.0], "range_without_RPBE": [1.4, 1.2, 1.0]}}, "from_the_gas": {"about": "Of an ideal gas that is trapped at every collision, and then either leaves or takes this step, on 15 sites a nm².", "collisions_per_site_and_s_at_10_Pa": [14000.0, 13000.0, 12000.0], "log10_chance_per_collision": {"rev-vdW-DF2": [-4.8, -4.7, -4.6], "r²SCAN+rVV10": [-5.1, -5.0, -4.8], "optB88-vdW": [-5.8, -5.5, -5.3], "RPBE": [-13.9, -12.2, -11.0], "range": [9.1, 7.5, 6.4], "range_without_RPBE": [1.0, 0.8, 0.7]}}}, "in_rev-vdW-DF2": {"apart": {"CH3NH2*": "N to 1 Mo", "CH2NH2*": "C to 1 Si; N to 1 Mo", "H*": "H to 1 Mo"}, "along_the_path": {"before": {"eV_against_the_top_on_the_structures_mesh": -0.8, "parting_C1–H3_Å": 1.1, "bonded": "N to 1 Si"}, "top": {"eV_against_the_top_on_the_structures_mesh": 0.0, "parting_C1–H3_Å": 1.55, "bonded": "C to 1 Mo; H to 1 Mo; N to 1 Si"}, "after": {"eV_against_the_top_on_the_structures_mesh": -0.32, "parting_C1–H3_Å": 2.21, "bonded": "C to 1 Mo; H to 1 Mo and 1 Si; N to 1 Si"}}, "at_the_top": {"bonds_to_the_slab_Å": {"C1–Mo(s)": [2.44], "H3–Mo(s)": [1.78], "N5–Si(s)": [2.06]}, "own_bonds_Å": {"C1–H2": 1.1, "C1–H4": 1.1, "C1–N5": 1.49, "N5–H6": 1.03, "N5–H7": 1.03}, "bader_charge_e": -0.44, "bader_charges_e": {"C1": 0.07, "H2": 0.03, "H3": -0.17, "H4": 0.04, "N5": -1.15, "H6": 0.38, "H7": 0.38}, "work_function_eV": {"clean": 4.45, "with_it": 3.79}, "d_band_centre_of_the_bonded_atoms_when_clean_eV": -0.11, "largest_move_of_a_slab_atom_Å": 0.21, "wavenumbers_cm-1": "897i 135 152 189 299 430 583 691 765 921 981 1029 1120 1252 1417 1539 1709 2966 3025 3299 3386", "structure_Å": "C1 0.00 0.00 2.25; H2 0.72 -0.09 3.08; H3 1.04 -0.61 1.28; H4 -0.60 0.90 2.42; N5 -0.90 -1.19 2.19; H6 -0.45 -2.02 2.59; H7 -1.80 -1.04 2.66; Mo(s) 0.64 0.50 -0.05; Si(s) -1.13 -1.55 0.17"}}, "notes": ["No barrier was sought between the gas and its adsorbed state."], "run_times": ["a search for a fragment's poses with the learned potential PET-MAD (91 atoms): 139 s on 16 vCPUs (AMD EPYC).", "a search for a step's saddles with the learned potential PET-MAD (91 atoms): 1,280 s on 16 vCPUs (Intel Xeon).", "rev-vdW-DF2 search for a saddle and its ends in our DFT code, with the learned potential PET-MAD choosing the steps, 2 runs (91 atoms): 375 to 523 s each on 16 vCPUs (AMD EPYC).", "rev-vdW-DF2 relaxation of a slab in our DFT code (84 atoms): 23 s on 16 vCPUs (AMD EPYC).", "rev-vdW-DF2 single point on a slab in our DFT code, with a search for lower electronic states, 3 runs (84 to 91 atoms): 23 to 739 s each on 16 vCPUs (AMD EPYC, Intel Xeon).", "r²SCAN+rVV10 single point on a slab in our DFT code, with a search for lower electronic states, 2 runs (84 to 91 atoms): 89 to 121 s each on 16 vCPUs (AMD EPYC).", "optB88-vdW single point on a slab in our DFT code, with a search for lower electronic states, 2 runs (84 to 91 atoms): 34 to 38 s each on 16 vCPUs (AMD EPYC).", "RPBE single point on a slab in our DFT code, with a search for lower electronic states, 2 runs (84 to 91 atoms): 37 s each on 16 vCPUs (AMD EPYC).", "searches for saddles and their ends with a learned potential, and not DFT (91 atoms): 24 s on one shared H100.", "rev-vdW-DF2 force constants of an adsorbate by finite differences in our DFT code, 2 runs (91 atoms): 504 to 522 s each on 16 vCPUs (Intel Xeon)."]}